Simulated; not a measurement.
{"formula": "NaTaSeS", "space_group": "P6_3mc", "property": "relaxed structure and formation energy", "method": {"name": "r²SCAN", "program": "dft", "known_error": "On compounds other than oxides and halides in our tests, it missed measured formation enthalpies by 0.06 eV per atom and volumes by 1.6% on average. Its competing phases and elements may have used any of our builds. Put on one zero, their energies agreed within 0.13 meV per atom in nine of ten, but about one magnetic run in fifty ended in another state."}, "notes": ["A learned potential took the relaxation's first steps, and DFT finished it. No distortion of lower symmetry was looked for, except any that an order of spins or orbitals brings, so the crystal may be unstable against one.", "The values with spin–orbit coupling rest on a further run, with no atom moved. All the others leave it out.", "The hull is built from a list of measured and predicted phases of these elements, in the same method. Most of those were relaxed by a learned potential and then loosely by DFT, which in a few left the potential's cell as it was.", "In our tests the cohesive energies of 22 transition metals missed by 0.4 eV per atom on average, and a compound carries its elements' errors in proportion.", "The formation energy is relative to bcc Na, bcc Ta, trigonal Se and orthorhombic S₈.", "Our list of phases has no other structure of this formula, so none was compared."], "structure": {"cell": {"a": 3.462, "c": 14.554}, "sites": [["Na", "2a", 0, 0, 0], ["Ta", "2a", 0, 0, 0.2389], ["Se", "2b", "1/3", "2/3", 0.3538], ["S", "2b", "1/3", "2/3", 0.1342]], "relaxed_in": "r²SCAN", "before_relaxation": {"source": "a calculated one from the Open Quantum Materials Database", "space_group": "P6_3mc", "cell": {"a": 3.469, "c": 14.672}, "sites": [["Na", "2a", 0, 0, 0], ["Ta", "2a", 0, 0, 0.2386], ["Se", "2b", "1/3", "2/3", 0.3535], ["S", "2b", "1/3", "2/3", 0.1342]]}}, "values": {"formation_energy_eV_per_atom": -1.226, "energy_above_hull_meV_per_atom": 8, "cohesive_energy_eV_per_atom": 4.85, "band_gap_eV": 0.71, "gap_is_direct": false, "least_direct_gap_eV": 1.51, "density_g_per_cm3": 6.92, "volume_Å3_per_atom": 18.88, "magnetic_order": "none", "formation_energy_with_spin_orbit_eV_per_atom": -1.22, "band_gap_with_spin_orbit_eV": 0.67, "least_direct_gap_with_spin_orbit_eV": 1.36, "dimensions_of_bonding": 3, "is_polar": true, "nearest_neighbours_Å": {"Ta–S": 2.51, "Ta–Se": 2.61, "Na–S": 2.79}, "neighbours": {"Na": "3 S at 2.79 Å and 3 Se at 2.92 Å", "Ta": "3 S at 2.51 Å, 3 Se at 2.61 Å, 6 Ta at 3.46 Å and 1 Na at 3.48 Å [TaS₃Se₃ trigonal prism]", "Se": "3 Ta at 2.61 Å and 3 Na at 2.92 Å", "S": "3 Ta at 2.51 Å and 3 Na at 2.79 Å"}, "shortest_distances_of_other_pairs_Å": {"Na–Na": 3.46}, "lowest_mixture_of_other_formulas": [{"formula": "NaTaS2", "space_group": "P6_3/mmc", "share_of_atoms": 0.5, "formation_energy_eV_per_atom": -1.371, "structure_is_by_analogy": true}, {"formula": "NaTaSe2", "space_group": "P6_3/mmc", "share_of_atoms": 0.5, "formation_energy_eV_per_atom": -1.098, "structure_is_by_analogy": true}], "energy_above_that_mixture_meV_per_atom": 8}, "notes_on_the_results": {"notes": ["Through its 3 Se and 3 S, Na shares faces with 2 Ta, edges with 6 Na, and corners with 12 Ta. Through its 3 Se and 3 S, Ta shares faces with 2 Na, edges with 6 Ta, and corners with 12 Na.", "No moments survive from a start with parallel spins.", "The band gap is indirect, from Γ to a point near k = (0.16, 0.15, 0). The least direct gap lies at a point near k = (0.11, 0.09, 0). Here k is in the reciprocal axes of the conventional cell.", "At its size, the gap in r²SCAN is typically 20 to 40% too narrow, by our tests, and can be under half the real one."]}, "run_times": {"relaxation_and_ground_state": ["The learned potential PET-MAD, first guess at the structure, which DFT may not use (8 atoms): 10 s on 4 vCPUs (AMD EPYC).", "r²SCAN single point, 4 runs (8 atoms): from 8 s (98 k-points) to 15 s (576 k-points) on 4 vCPUs (Intel Xeon), summing to 49 s.", "r²SCAN relaxation (8 atoms, 162 k-points, 6 steps): 17 s on 4 vCPUs (Intel Xeon).", "r²SCAN single point with band energies, 3 runs (8 atoms, 243 k-points): from 9 s (bands at 28 k-points) to 28 s (bands at 97 k-points) on 4 vCPUs (Intel Xeon), summing to 51 s.", "r²SCAN+SOC single point with band energies (8 atoms, 98 k-points, bands at 12 k-points): 26 s on 4 vCPUs (Intel Xeon).", "Together these used 10 vCPU-minutes."]}}